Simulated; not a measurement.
{"formula": "Cu2MnSiS4", "space_group": "Pmn2_1", "property": "effective masses", "method": {"name": "r²SCAN without spin–orbit coupling or phonons, as the bare bands' conductivity masses, averaged over each edge's carriers at 300 K", "program": "The DFT code and BoltzTraP2 26.3.1", "known_error": "We have no test on magnets or on bands as narrow as its electrons', whose masses depend strongly on the functional, and whose real carriers often hop as small polarons."}, "notes": ["A carrier's mass is the harmonic mean over directions.", "The distance to the next band is the least at one k-point, among the states within 0.1 eV of the edge.", "The moments are held in their order, which a real crystal may have lost at 300 K. Another order, even of nearly the same energy, can halve or double a heavy mass.", "The remaining notes are on the crystal's structure and ground state.", "r²SCAN can choose the wrong magnetic order, or give one to a crystal that really has none."], "caution": "Some of these results are doubtful; see the notes after them.", "structure": {"cell": {"a": 7.491, "b": 6.379, "c": 6.159}, "sites": [["Cu", "4b", 0.2485, 0.1764, 0], ["Mn", "2a", 0, 0.3439, 0.4912], ["Si", "2a", 0, 0.6761, 0.9909], ["S", "2a", 0, 0.3569, 0.8838], ["S", "2a", 0, 0.6904, 0.3389], ["S", "4b", 0.2311, 0.8364, 0.8696]], "relaxed_in": "r²SCAN", "starting_structure": "a calculated one from the Materials Project"}, "values": {"electron_mass_mₑ": 3.6, "electron_masses_by_direction_mₑ": {"along a": 2.4, "along c": 2.6, "along b": 21}, "electron_density_of_states_mass_mₑ": 4.3, "effective_density_of_conduction_states_at_300_K_per_cm3": 2.2e+20, "distance_to_the_next_conduction_band_of_its_spin_eV": 0.07, "hole_mass_mₑ": 1.7, "hole_masses_by_direction_mₑ": {"along a": 0.88, "along c": 2.7, "along b": 3.4}, "hole_density_of_states_mass_mₑ": 1.8, "effective_density_of_valence_states_at_300_K_per_cm3": 6.1e+19, "distance_to_the_next_valence_band_of_its_spin_eV": 0.05}, "ground_state": {"method": "r²SCAN", "program": "dft", "energy_above_hull_meV_per_atom": 0, "magnetic_order": "antiferromagnetic"}, "notes_on_the_results": {"notes": ["The gap of these bands, 1.66 eV, is well under HSE06's, 2.88, but HSE06 can overstate the gaps of such compounds, so either may be the nearer.", "The magnetic cell is twice as large as the crystal's primitive cell. That folds the bands, so the next band can be the same one, brought from another wavevector.", "The remaining notes are on the crystal's structure and ground state.", "Without a U, the gap in r²SCAN of a compound with moments on an open d shell can be several times too narrow."]}, "run_times": {"this_property": ["r²SCAN single point with band energies, 7 runs (32 atoms, 80 k-points, spin-polarised): from 4.6 min (bands at 39 k-points) to 12 min (bands at 233 k-points) on 16 vCPUs (AMD EPYC), summing to 51 min.", "BoltzTraP2, band interpolation and Boltzmann transport (32 atoms, 24 bands, 345 irreducible k-points): 9 s on 4 vCPUs (AMD EPYC).", "Together these used 14 vCPU-hours."]}}